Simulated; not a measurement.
{"formula": "CrPd2Pt", "space_group": "I-4m2", "property": "electric field gradients and quadrupole couplings", "method": {"name": "r²SCAN", "program": "our DFT code", "known_error": "These runs use our DFT code's usual PAW data, as the ground state did."}, "notes": ["The gradients are for atoms at rest. Vzz is the tensor's principal value of largest size. A coupling is the size of eQVzz/h, for the isotope's tabulated quadrupole moment Q (Stone, IAEA, INDC(NDS)-0833, 2021). A site's number counts its element's sites in the structure's order.", "Spin–orbit coupling is left out, which can move the gradients at and beside Pt. In our tests it moved some heavy elements' by next to nothing, and Bi's in Bi₂Se₃ by over half.", "We haven't compared a gradient at Pt with measurement, so the known error doesn't cover it.", "The gradients are those of the magnetic state, whose order, uneven filling of the orbitals or slight distortion can give a site a gradient or an asymmetry that the structure's symmetry forbids. Where it makes a site's atoms differ, the largest is given. An NQR line leaves out the hyperfine field of that order, which would split it.", "The remaining notes are on the crystal's structure and ground state.", "r²SCAN puts the magnetic metals Cr, Fe and Co too low in energy beside many of their compounds, so one that has been made can seem unstable, most of all where that element is among its competing phases.", "r²SCAN can give a metal moments that are too large, or that the real one lacks, and can choose the wrong order."], "caution": "Some of these results are doubtful; see the notes after them.", "structure": {"cell": {"a": 3.886, "c": 7.808}, "sites": [["Cr", "2a", 0, 0, 0], ["Pd", "2b", 0, 0, 0.5], ["Pd", "2c", 0, 0.5, 0.25], ["Pt", "2d", 0, 0.5, 0.75]], "relaxed_in": "r²SCAN", "starting_structure": "a calculated one from the Alexandria database"}, "values": {"sites": {"Cr": {"Vzz_1e21_V_per_m2": -1.05, "asymmetry": 0.28, "isotope": "53Cr", "quadrupole_coupling_size_MHz": 3.81, "highest_NQR_line_MHz": 1.93}, "Pd1": {"Vzz_1e21_V_per_m2": -5.26, "asymmetry": 0.26, "isotope": "105Pd", "quadrupole_coupling_size_MHz": 84.0, "highest_NQR_line_MHz": 24.9}, "Pd2": {"Vzz_1e21_V_per_m2": 1.42, "asymmetry": 0.03, "isotope": "105Pd", "quadrupole_coupling_size_MHz": 22.7, "highest_NQR_line_MHz": 6.81}, "Pt": {"Vzz_1e21_V_per_m2": 0.91, "asymmetry": 0.27, "Vzz_axis": "along c"}}}, "ground_state": {"method": "r²SCAN", "program": "our DFT code", "energy_above_hull_meV_per_atom": 21, "magnetic_order": "antiferromagnetic"}, "notes_on_the_results": {"notes": ["By Löwdin's projections in our DFT code, Pt's d orbitals hold 9.02 electrons, and dxy + dx²−y² − (dxz + dyz)/2 − dz² is −0.04, with z along the axis of Vzz. These counts move charge from anions to cations, so they compare only between sites with like neighbours, and to about 0.03 electron. A positive imbalance makes Vzz more positive, but uneven p orbitals, which aren't counted, often outweigh it.", "The gradient at Pd1, Pd2 and Pt is what is left of large parts that cancel. In our repeats of gradients over 0.3 × 10²¹ V/m² that passed our other checks, our DFT code's and VASP's sizes differed by over a quarter at 3 of 36 sites of Pd.", "At Cr, Pd1 and Pd2, a coarser mesh of k-points may change the gradient by up to a quarter, or by 0.04 × 10²¹ V/m² where it is small."]}, "run_times": {"this_property": ["Our DFT code, r²SCAN single point with electric field gradients (8 atoms, 3,456 k-points, spin-polarised): 1.9 min on 16 vCPUs (Intel Xeon).", "Our DFT code, r²SCAN single point with electric field gradients on a coarser k-mesh as a check (8 atoms, 1,536 k-points, spin-polarised): 2.4 min on 16 vCPUs (Intel Xeon).", "Our DFT code, r²SCAN single point (8 atoms, 810 k-points, spin-polarised): 74 s on 16 vCPUs (AMD EPYC).", "Together these used 88 vCPU-minutes."]}}